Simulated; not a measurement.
{"material": "amorphous Ge₄₉Sb₁₂Se₃₉", "nominal_atomic_percent": {"Ge": 49.0, "Sb": 12.0, "Se": 39.0}, "how_its_cells_were_made": "A learned potential (a NEP) cooled 6 melts of about 100 atoms (starting temperature 1200 K) at 0.7 K/ps, under 0.3 GPa, and another, PET-MAD, annealed them. VASP, in r²SCAN+rVV10 without spin, then relaxed each glass's atoms and volume at 0 K. The melts were cooled under a load, which was chosen to bring six trial glasses near their measured densities. So fast a quench leaves more disorder than a real glass has, and the composition may really crystallise or unmix.", "cell": "Number 1 of 6. One cell's values scatter about the glass's.", "atoms_in_the_cell": {"Ge": 49, "Sb": 12, "Se": 39}, "structure": {"method": "A learned potential's quench, last relaxed in r²SCAN+rVV10 by our DFT code.", "cubic_cell_side_angstrom": 13.81, "positions_angstrom": {"Ge": [[4.73, 10.23, 10.37], [8.04, 11.67, 2.86], [6.28, 9.86, 13.78], [1.63, 4.94, 11.76], [12.73, 1.16, 6.18], [2.44, 5.0, 3.59], [13.63, 8.59, 10.04], [4.57, 13.4, 1.62], [1.04, 2.48, 11.81], [7.13, 9.7, 10.35], [2.11, 6.6, 7.84], [8.81, 12.82, 12.87], [8.18, 5.74, 5.47], [11.92, 9.59, 2.14], [0.77, 0.99, 4.51], [7.94, 1.03, 0.33], [0.06, 4.51, 3.12], [0.71, 11.81, 6.4], [13.33, 7.2, 0.02], [12.32, 4.93, 9.47], [6.55, 2.72, 12.98], [5.43, 3.57, 4.49], [0.63, 6.23, 9.8], [4.83, 2.41, 11.15], [2.68, 1.26, 6.05], [5.54, 4.92, 0.2], [12.65, 2.65, 8.25], [4.87, 7.1, 5.19], [9.83, 2.6, 0.89], [8.58, 0.6, 7.8], [10.52, 2.75, 12.29], [12.06, 11.87, 0.93], [1.75, 4.83, 6.09], [8.14, 6.51, 7.91], [7.63, 8.97, 7.99], [10.31, 6.2, 2.37], [10.91, 0.89, 10.65], [5.33, 8.47, 7.23], [7.94, 12.02, 10.64], [10.42, 6.61, 4.84], [4.41, 6.92, 8.91], [5.95, 0.59, 7.97], [10.38, 6.56, 9.04], [7.58, 7.54, 11.4], [4.27, 3.75, 2.23], [8.66, 10.86, 6.69], [13.73, 2.16, 2.52], [11.3, 1.69, 2.7], [3.52, 11.38, 12.28]], "Sb": [[0.94, 12.01, 11.66], [4.4, 10.89, 7.68], [0.81, 12.72, 0.63], [10.53, 2.32, 5.18], [11.46, 10.31, 4.72], [11.52, 8.89, 8.4], [12.82, 8.03, 5.97], [6.57, 5.53, 9.85], [1.61, 9.08, 6.63], [13.39, 1.4, 13.8], [2.54, 13.19, 7.89], [3.65, 10.96, 2.52]], "Se": [[0.2, 8.52, 2.01], [9.3, 8.84, 4.6], [10.11, 2.44, 8.61], [3.68, 8.12, 10.86], [12.46, 12.84, 7.2], [4.08, 4.68, 11.81], [9.1, 0.18, 5.48], [10.26, 8.21, 1.03], [6.08, 9.99, 2.56], [11.2, 12.65, 12.54], [3.18, 1.56, 1.84], [5.37, 2.86, 8.88], [12.3, 5.15, 1.41], [3.31, 9.74, 0.25], [4.91, 1.34, 5.25], [6.72, 6.73, 3.81], [7.67, 3.41, 5.25], [13.4, 1.22, 10.13], [1.98, 2.98, 7.61], [13.11, 4.61, 5.4], [7.05, 7.49, 13.71], [2.85, 1.06, 11.13], [1.3, 10.13, 9.0], [9.52, 12.33, 8.84], [5.1, 12.99, 13.15], [8.71, 10.96, 0.54], [13.65, 9.64, 12.21], [9.96, 7.19, 11.34], [2.96, 7.37, 3.75], [6.41, 11.91, 6.32], [12.14, 4.54, 11.85], [6.86, 0.18, 2.4], [8.28, 3.12, 11.35], [4.67, 4.99, 6.32], [10.94, 13.13, 2.68], [1.68, 5.94, 0.09], [0.91, 12.5, 4.05], [5.99, 13.28, 10.19], [8.65, 4.6, 1.49]]}}, "density": {"method": "The volume that VASP's r²SCAN+rVV10 gave after the learned potential's quench.", "known_error": "It was about 4% under the measured density in 32 chalcogenide glasses and films.", "g_per_cm3": 5.11}, "thermal_conductivity": {"method": "Calculated by the harmonic theory of Allen and Feldman, in r²SCAN+rVV10 without spin, by our plane-wave PAW DFT code. That relaxed the cell's atoms again at its volume, to 0.003 eV/Å, and found its force constants by perturbation theory, at 300 eV and Γ. They were interpolated to 4×4×4 wavevectors. The long-ranged forces of the Born charges are left out in this cell, and the levels there are smeared by 0.05 eV. A mode's diffusivity sums its couplings to the others by the heat flux, and we gave that sum's delta function a Gaussian's standard deviation of 0.43 meV, which is four spacings of the lower half of the modes. The modes have Bose–Einstein statistics, and the structure is frozen at every temperature. Anharmonicity, the long free paths of sound waves, any electrons' heat and a film's interfaces are left out.", "known_error": "It usually reads low, and it failed its check on changes. For about 35 chalcogenide glasses and films at room temperature, it gave a median of about 0.75 of the measured value, and 0.6 to 1.15 for eight in ten. Most bulk selenides read about 0.7, as did Ge₂Sb₂Te₅, the best-measured film, while one laboratory's films and two Te-rich glasses mostly read high. It followed the changes among bulk Ge–Ga–Se glasses, but among like tellurides it did worse than assuming none. Other temperatures are unchecked, and many such glasses soften or crystallise below 600 K.", "at_300_k_w_per_m_k": 0.205, "along_x_y_and_z_at_300_k_w_per_m_k": [0.219, 0.212, 0.182], "by_temperature_w_per_m_k": {"100 K": 0.181, "150 K": 0.194, "200 K": 0.2, "250 K": 0.203, "300 K": 0.205, "400 K": 0.206, "500 K": 0.207, "600 K": 0.207}, "notes_on_the_results": {"cautions": ["Its response to a field was very uneven, or off by over 10% by the program's estimate, so it was run again without the field."]}}, "run_times": ["r²SCAN+rVV10 relaxation, perturbation theory with a field and Allen–Feldman sums in our DFT code (100 atoms): 1,145 s on 16 vCPUs (AMD EPYC).", "r²SCAN+rVV10 relaxation, perturbation theory and Allen–Feldman sums in our DFT code (100 atoms): 743 s on 16 vCPUs (AMD EPYC)."]}